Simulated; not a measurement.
{"fragment": "CH3NH", "formula": "CH4N", "face": "Al₃Sc(111)", "about": "Part of a network of reactions for the thermal atomic layer deposition of Al3Sc on itself. The slab was cut from the crystal at rev-vdW-DF2's lattice (a = 4.094 Å), and is 7.3 Å thick, with its lowest 50% of atoms held and Al and Sc outermost. In rev-vdW-DF2 it had the lowest surface energy of 9 endings of 5 low-index faces that aren't polar, each in its smallest cell, at chemical potentials midway between those of the film's equilibria with its two neighbouring solids. In rev-vdW-DF2's tests of this slab with Cl, CO and an adatom, a finer k-mesh than the energies' moved an energy of adsorption by up to 0.03 eV (2.3%), a wider cell (where the site was the same) by 0.04 eV (2.8%), and more held layers by 0.11 eV (7.6%), where the percentages are of those energies' mean size.", "method": "Plane-wave PAW DFT. rev-vdW-DF2 made the structures and vibrations, from starts that learned potentials proposed, and r²SCAN+rVV10, optB88-vdW and RPBE are single points on those structures. optB88-vdW is close kin to rev-vdW-DF2, so their agreement shows little, and RPBE has no dispersion, so it binds large fragments too weakly. A star marks what is adsorbed. Each fragment is alone in its cell on a clean face, where a film that grows is crowded and rough. Energies are electronic, with no zero-point energy unless they say so. The slab is Al48Sc16, with its lowest 32 atoms held, in a cell of 1.16 nm² by 25 Å, with a dipole correction. Its k-mesh is 2×2 shifted for structures and 3×3 shifted for energies, which are extrapolated from a Gaussian smearing of 0.2 eV. Each energy had a search for lower electronic states. rev-vdW-DF2's also tested for a magnet, and the other methods have spin only where it found one. Free molecules and solids were relaxed in rev-vdW-DF2 too, in cells and meshes of their own, and each method has one cutoff for them and the slab. Atoms count as bonded within 1.22 times the sum of their covalent radii plus 0.1 Å, and hollows of different stacking aren't told apart. Wavenumbers are with the slab held still, so by the reduced mass the stretch of a bond to one of its atoms is too low, by up to about half where that atom is much the lighter.", "search": "The learned potential PET-MAD relaxed 40 starts, which were made by docking it at random sites. It then tried 16 changes to the lowest. Another learned potential relaxed 96 more starts. DFT relaxed 5 of the proposed structures.", "known_errors": ["Against 9 binding energies of H, O and small molecules on Ru, Rh and Ir, derived from measurements, the mean absolute error was 0.33 eV (29% of the mean size) in rev-vdW-DF2, 0.49 (43%) in r²SCAN+rVV10, 0.33 (29%) in optB88-vdW and 0.29 (25%) in RPBE. In rev-vdW-DF2, all of them were too strong. RPBE's error is mostly that of NH₃ and two alkanes, which it binds too weakly or not at all. In rev-vdW-DF2, 7 differences between them of over 0.2 eV (0.61 on average) were 25% off, and 100% had the right sign. So rev-vdW-DF2 missed our pass mark (0.2 eV and 25%, with differences under 50% off and 85% right in sign). Trends between faces are barely tested. No measured case had a halogen, a precursor or a large ligand, or was on Mo or a compound.", "A random 75 early fragments were searched again, about three times as hard and from another seed. In rev-vdW-DF2 that found a state over 0.1 eV lower (3% of a mean formation energy) in 6 of them, by at most 0.8 eV. The larger ones among them had had about 50 to 65 starts on PET-MAD, where later ones have 112."], "formation_energy_eV": {"reaction": "CH4(g) + NH3(g) → CH3NH* + 1.5 H2(g)", "rev-vdW-DF2": -0.01, "r²SCAN+rVV10": 0.06, "optB88-vdW": -0.09, "RPBE": 0.73, "range": "0.82 eV, 369% of their mean size (0.15 eV without RPBE)", "signs": "differ"}, "in_rev-vdW-DF2": {"bonded": "N to 1 Al and 1 Sc", "bonds_to_the_slab_Å": {"N5–Al(s)": [1.97], "N5–Sc(s)": [2.25]}, "own_bonds_Å": {"C1–H2": 1.1, "C1–H3": 1.1, "C1–H4": 1.1, "C1–N5": 1.48, "N5–H6": 1.03}, "bader_charge_e": -0.83, "bader_charges_e": {"C1": 0.3, "H2": 0.0, "H3": -0.01, "H4": 0.01, "N5": -1.45, "H6": 0.33}, "work_function_eV": {"clean": 4.43, "with_it": 4.08}, "d_band_centre_of_the_bonded_atoms_when_clean_eV": 1.95, "largest_move_of_a_slab_atom_Å": 0.27, "wavenumbers_cm-1": "104 116 130 242 300 376 679 985 1027 1095 1308 1398 1423 1449 2902 2960 2973 3308", "poses_and_their_eV_above_it_on_the_structures_mesh": [["N to 1 Al and 1 Sc", 0.0], ["C to 1 Sc; N to 1 Al and 1 Sc", 0.06], ["C to 1 Sc; H to 1 Sc; N to 2 Al and 1 Sc", 0.07]], "structure_Å": "C1 0.00 0.00 2.68; H2 -0.26 0.87 3.30; H3 -0.94 -0.42 2.28; H4 0.46 -0.77 3.32; N5 0.90 0.37 1.56; H6 1.71 0.85 1.98; Sc(s) 1.71 -0.99 -0.03; Al(s) 0.27 1.55 0.11"}, "run_times": ["a search for a fragment's poses with the learned potential PET-MAD (70 atoms): 169 s on 16 vCPUs (AMD EPYC).", "relaxations with a learned potential, and not DFT (70 atoms): 15 s on one shared H100.", "rev-vdW-DF2 relaxation of a slab, 6 runs (64 to 70 atoms): 17 to 207 s each on 16 vCPUs (AMD EPYC, Intel Xeon).", "rev-vdW-DF2 single point on a slab, with a search for lower electronic states, 3 runs (64 to 70 atoms): 14 to 202 s each on 16 vCPUs (AMD EPYC).", "r²SCAN+rVV10 single point on a slab, with a search for lower electronic states, 2 runs (64 to 70 atoms): 59 to 90 s each on 16 vCPUs (AMD EPYC).", "optB88-vdW single point on a slab, with a search for lower electronic states, 2 runs (64 to 70 atoms): 23 to 57 s each on 16 vCPUs (AMD EPYC).", "RPBE single point on a slab, with a search for lower electronic states, 2 runs (64 to 70 atoms): 12 to 25 s each on 16 vCPUs (AMD EPYC).", "rev-vdW-DF2 force constants of an adsorbate by finite differences in the DFT code (70 atoms): 394 s on 16 vCPUs (AMD EPYC)."]}